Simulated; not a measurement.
{"formula": "Al2SbP", "space_group": "I-42d", "property": "second-order optical susceptibility", "method": {"name": "r²SCAN perturbation theory to third order, for the electrons at low frequency with the ions held, on the structure from r²SCAN+rVV10", "program": "The DFT code, with our own scripts for the figures over directions", "known_error": "In our tests on CdTe, ZnGeP₂, GaAs and ZnO, whose gaps in r²SCAN are under 1.5 eV, the largest entries were 1.2, 1.2, 1.35 and 3.2 times those measured with infrared light (ZnO's by Zu et al., arXiv:2304.14532), and a smaller entry was far rougher."}, "notes": ["The response has local fields but no excitons, and keeps r²SCAN's own gap, which is about 1.5 eV on its k-mesh, though a mesh can miss the band edges.", "d is half of χ⁽²⁾, in Voigt's notation with x, y and z along a, b and c. Symmetry, and Kleinman's at low frequency, gives the entries that aren't listed, and all change sign in the inverted crystal.", "A powder's d is Kurtz and Perry's root mean square over orientations, which ignores phase matching. The largest d is a size, without its sign.", "A direction in square brackets is a lattice vector's.", "The values leave out spin–orbit coupling.", "The remaining notes are on the crystal's structure and ground state.", "The gap in r²SCAN+rVV10 is typically 20 to 30% too narrow, by our tests."], "values": {"powder_d_pm_per_V": 24.4, "largest_d_with_pump_and_harmonic_polarised_alike_pm_per_V": 33.4, "light_polarised_for_that_d": "along [221]", "d_pm_per_V": {"d14": -28.9}, "refractive_indices_for_light_polarised": {"across c": 3.009, "along c": 3.006}, "miller_ratio_pm_per_V": 0.047}, "structure": {"cell": {"a": 5.814, "c": 11.541}, "sites": [["Al", "8d", 0.2879, 0.25, 0.125], ["Sb", "4a", 0, 0, 0], ["P", "4b", 0, 0, 0.5]], "relaxed_in": "r²SCAN+rVV10", "starting_structure": "a calculated one from the Alexandria database"}, "ground_state": {"method": "r²SCAN+rVV10", "program": "dft", "energy_above_hull_meV_per_atom": 36, "magnetic_order": "none"}, "notes_on_the_results": {"notes": ["Miller's ratio is the powder's d over the cube of the mean linear susceptibility. The run bounds its own numerical error at 0.05 pm/V in an entry of d."]}, "run_times": {"this_property": ["r²SCAN DFPT Raman tensors and χ⁽²⁾ with their ground state (8 atoms, 4×4×4 k-mesh, 7×7×7 k-mesh for the density and further k-points of its own for the field's response): 1.7 min on 16 vCPUs (AMD EPYC)."]}}